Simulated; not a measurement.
{"formula": "Ca2Au4Zn3Ge", "space_group": "P-4m2", "property": "Bader charges", "method": {"name": "r²SCAN, with Bader's analysis of the density", "program": "our DFT code", "known_error": "In our tests on over 100 crystals, our DFT code's and VASP's mean charges of an element differed by 0.01 e in the median, and by about 0.3 e at most, in perchlorates, where our DFT code's match a calculation with all the electrons."}, "notes": ["Sites are numbered by element in the order of the structure's list, and are given only where an element's atoms differ by 0.05 e or more.", "A Bader charge is not an oxidation state: in a salt it's usually smaller, and in an alloy it also counts how the atoms share the space.", "Our own script averages the atoms' charges, and gives any maximum of the density on a bond between two like atoms of a non-metal or metalloid to those atoms.", "Electrons between the atoms, as in an electride, count as an atom's unless the density has a maximum there.", "The values leave out spin–orbit coupling."], "structure": {"cell": {"a": 4.394, "c": 10.45}, "sites": [["Ca", "2g", 0, 0.5, 0.2517], ["Au", "1a", 0, 0, 0], ["Au", "1b", 0.5, 0.5, 0], ["Au", "2g", 0, 0.5, 0.6328], ["Zn", "1c", 0.5, 0.5, 0.5], ["Zn", "2g", 0, 0.5, 0.8711], ["Ge", "1d", 0, 0, 0.5]], "relaxed_in": "r²SCAN", "starting_structure": "a calculated one from the Alexandria database"}, "values": {"mean_charges_e": {"Ca": 1.48, "Au": -1.0, "Zn": 0.32, "Ge": 0.06}, "charges_of_unlike_sites_e": {"Au1": -0.79, "Au2": -0.8, "Au3": -1.2, "Zn1": 0.36, "Zn2": 0.3}, "mean_basin_volumes_Å3": {"Ca": 14.7, "Au": 26.9, "Zn": 15.2, "Ge": 19.3}}, "ground_state": {"method": "r²SCAN", "program": "our DFT code", "energy_above_hull_meV_per_atom": 62, "magnetic_order": "none"}, "run_times": {"this_property": ["Our DFT code, r²SCAN single point with Bader charges (10 atoms, 432 k-points): 75 s on 4 vCPUs (Intel Xeon)."]}}